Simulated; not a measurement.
{"formula": "LuPtBi", "space_group": "F-43m", "property": "the elastic constants, and the bulk, shear and Young's moduli, in a hybrid", "method": {"name": "small strains in a hybrid, starting from the crystal as relaxed in r²SCANh", "program": "dft", "run_in": "r²SCANh", "as_run": ["The DFT code strained the relaxed crystal in r²SCANh. Its stresses are corrected for a coarse k-mesh by runs of r²SCAN. r²SCAN has next to no gap there, so a second coarse mesh checks that correction. With unscreened exchange a metal's shear constants may be further off."], "in_general": "The crystal is strained slightly along each independent direction, in the hybrid that relaxed it and its own magnetic order. Each cell's atoms are relaxed on a coarse k-mesh, and r²SCAN's change of stress on a fine one corrects for that, except in a magnetic or correlated insulator, or where a strain nearly closes r²SCAN's gap. The moduli are Hill's means at 0 K. The DFT code relaxes the crystal and each strained cell's atoms, and gives the stresses. Our own scripts combine them and fit the constants.", "caveats": ["Those differ slightly, which adds to the error of any difference between the runs, and can by itself fail a check."]}, "caution": "Some of these results are doubtful; see the notes after them.", "values": {"bulk_modulus_in_GPa": 106, "shear_modulus_in_GPa": 50, "Young's_modulus_in_GPa": 130}, "structure": {"cell": {"a": 6.608}, "sites": [["Lu", "4a", 0, 0, 0], ["Pt", "4c", 0.25, 0.25, 0.25], ["Bi", "4b", 0.5, 0.5, 0.5]], "relaxed_in": "r²SCANh", "starting_structure": "a calculated one from the Materials Project"}, "notes_on_the_results": {"notes": ["The DFT code strained the relaxed crystal in r²SCANh. Its stresses are corrected for a coarse k-mesh by runs of r²SCAN. r²SCAN has next to no gap there, so a second coarse mesh checks that correction. With unscreened exchange a metal's shear constants may be further off.", "Elastic constants in GPa (atoms relaxed under strains of about 2%): C₁₁ = 168, C₁₂ = 75.3, C₄₄ = 52.7.", "A polycrystal, by Hill's mean: bulk modulus 106 GPa, shear modulus 50.2 GPa, Young's modulus 130 GPa, Poisson's ratio 0.30.", "With 512 k-points on the coarse mesh in place of 343, the bulk and shear moduli are 106 and 50.1 GPa, and single strains' stiffnesses move by up to 1%.", "Held at r²SCANh's lattice and not its own, and with its atoms relaxed, r²SCAN gives a bulk modulus of 107 GPa and a shear modulus of 47.6 GPa."], "on_the_method": {"caveats": ["With 512 k-points on the coarse mesh in place of 343, the bulk and shear moduli are 106 and 50.1 GPa, and single strains' stiffnesses move by up to 1%."]}}, "run_times": {"this_calculation": ["r²SCAN relaxation in a fixed cell for the elastic constants (3 atoms, 16×16×16 k-mesh, 1 step): 19 s on 4 vCPUs (AMD EPYC).", "r²SCAN relaxation in a fixed cell for the elastic constants, 2 runs (3 atoms, 16×16×16 k-mesh, 5 steps): 84 to 90 s each on 16 vCPUs (AMD EPYC).", "r²SCANh relaxation in a fixed cell for the elastic constants, 2 runs (3 atoms, 7×7×7 k-mesh): 2.0 min (3 steps) and 4.6 min (4 steps) on 16 vCPUs (AMD EPYC).", "r²SCAN single point for the elastic constants, 4 runs (3 atoms): from 7 s (7×7×7 k-mesh) to 9 s (8×8×8 k-mesh) on 4 vCPUs (AMD EPYC), summing to 32 s.", "r²SCAN single point for the elastic constants, 2 runs (3 atoms, 16×16×16 k-mesh): 45 to 48 s each on 4 vCPUs (AMD EPYC).", "r²SCANh single point for the elastic constants, 2 runs (3 atoms, 8×8×8 k-mesh): 40 s to 1.7 min each on 16 vCPUs (AMD EPYC).", "Together these used 3.3 vCPU-hours."]}}